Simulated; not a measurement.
{"formula": "ZrTi3Au4", "space_group": "P4mm", "property": "relaxed structure and formation energy", "method": {"name": "r²SCAN", "program": "our DFT code", "known_error": "On alloys and other crystals with few anions or none in our tests, it missed measured formation enthalpies by 0.05 eV per atom and volumes by 1.5% on average. Its competing phases and elements may have used any of our builds. Put on one zero, their energies agreed within 0.13 meV per atom in nine of ten, but about one magnetic run in fifty ended in another state."}, "notes": ["A learned potential took the relaxation's first steps, and DFT finished it. No distortion of lower symmetry was looked for, except any that an order of spins or orbitals brings, so the crystal may be unstable against one.", "The values with spin–orbit coupling rest on a further run, with no atom moved. All the others leave it out. In our tests on six compounds, our DFT code and VASP differed by 0.01 eV per atom on average in the coupling's effect on the formation energy.", "The hull is built from a list of measured and predicted phases of these elements, in the same method. Most of those were relaxed by a learned potential and then loosely by DFT, which in a few left the potential's cell as it was.", "In our tests the cohesive energies of 22 transition metals missed by 0.4 eV per atom on average, and a compound carries its elements' errors in proportion.", "The states at the Fermi level are averaged over about 0.1 eV.", "A label such as Ti1 counts that element's sites, in the structure's order.", "The formation energy is relative to ω-Zr (lower in r²SCAN than its usual form), ω-Ti (lower in r²SCAN than its usual form) and fcc Au.", "Our list of phases has no other structure of this formula, so none was compared."], "structure": {"cell": {"a": 4.789, "c": 6.153}, "sites": [["Zr", "1a", 0, 0, 0], ["Ti", "1b", 0.5, 0.5, 0.0074], ["Ti", "2c", 0.5, 0, 0.2839], ["Au", "1a", 0, 0, 0.498], ["Au", "1b", 0.5, 0.5, 0.5008], ["Au", "2c", 0.5, 0, 0.7694]], "relaxed_in": "r²SCAN", "before_relaxation": {"source": "a calculated one from the Open Quantum Materials Database", "space_group": "P4mm", "cell": {"a": 4.799, "c": 6.172}, "sites": [["Zr", "1a", 0, 0, 0], ["Ti", "1b", 0.5, 0.5, 0.007], ["Ti", "2c", 0.5, 0, 0.2778], ["Au", "1a", 0, 0, 0.4927], ["Au", "1b", 0.5, 0.5, 0.4941], ["Au", "2c", 0.5, 0, 0.7678]]}}, "values": {"formation_energy_eV_per_atom": -0.481, "energy_above_hull_meV_per_atom": 40, "cohesive_energy_eV_per_atom": 4.66, "band_gap_eV": 0.0, "states_at_fermi_level_per_eV_per_atom": 0.51, "unenhanced_sommerfeld_coefficient_mJ_per_K2_per_mol_of_atoms": 1.2, "density_g_per_cm3": 12.03, "volume_Å3_per_atom": 17.64, "magnetic_order": "none", "formation_energy_with_spin_orbit_eV_per_atom": -0.507, "band_gap_with_spin_orbit_eV": 0.0, "states_at_fermi_level_with_spin_orbit_per_eV_per_atom": 0.49, "dimensions_of_bonding": 3, "is_polar": true, "nearest_neighbours_Å": {"Ti–Au": 2.73, "Zr–Au": 2.78}, "neighbours": {"Zr": "6 Au (4 at 2.78, 1 at 3.06 and 1 at 3.09 Å) and 8 Ti (4 at 2.96 and 4 at 3.39 Å)", "Ti1": "6 Au (4 at 2.81, 1 at 3.04 and 1 at 3.12 Å), 4 Ti at 2.94 Å and 4 Zr at 3.39 Å", "Ti2": "6 Au at 2.73 to 3.17 Å, 6 Ti (2 at 2.94 and 4 at 3.39 Å) and 2 Zr at 2.96 Å", "Au1": "4 Ti at 2.73 Å, 4 Au at 2.92 Å and 2 Zr at 3.06 and 3.09 Å", "Au2": "6 Ti (4 at 2.74, 1 at 3.04 and 1 at 3.12 Å) and 4 Au at 2.91 Å", "Au3": "2 Zr at 2.78 Å, 4 Ti (2 at 2.81, 1 at 2.99 and 1 at 3.17 Å) and 4 Au (2 at 2.91 and 2 at 2.92 Å)"}, "lowest_mixture_of_other_formulas": [{"formula": "TiAu", "space_group": "Pmma", "share_of_atoms": 0.589, "formation_energy_eV_per_atom": -0.478, "structure_is_from": "the Materials Project"}, {"formula": "Zr7Au10", "space_group": "Cmce", "share_of_atoms": 0.304, "formation_energy_eV_per_atom": -0.652, "structure_is_by_analogy": true}, {"formula": "Ti3Au", "space_group": "Pm-3n", "share_of_atoms": 0.107, "formation_energy_eV_per_atom": -0.387, "structure_is_from": "the Materials Project"}], "energy_above_that_mixture_meV_per_atom": 40}, "notes_on_the_results": {"notes": ["No lower state came from starting with parallel or opposed spins."]}, "run_times": {"relaxation_and_ground_state": ["The learned potential PET-MAD, first guess at the structure, which DFT may not use (8 atoms): 16 s on 4 vCPUs (AMD EPYC).", "Our DFT code, r²SCAN single point, 9 runs: from 13 s (8 atoms, 392 k-points, light settings) to 55 s (8 atoms, 320 k-points, spin-polarised, light settings) on 4 vCPUs, summing to 4.5 min.", "Our DFT code, r²SCAN single point, 3 runs (16 atoms, spin-polarised, light settings): from 17 s (200 k-points) to 40 s (160 k-points) on 16 vCPUs, summing to 79 s.", "Our DFT code, r²SCAN relaxation (8 atoms, 256 k-points, 5 steps): 50 s on 4 vCPUs (Intel Xeon).", "Our DFT code, r²SCAN single point with band energies (8 atoms, 320 k-points, bands at 157 k-points): 34 s on 4 vCPUs (AMD EPYC).", "Our DFT code, r²SCAN single point with density of states (8 atoms, 180 k-points, 1,440-point k-mesh for the density of states): 19 s on 4 vCPUs (AMD EPYC).", "Our DFT code, r²SCAN+SOC single point with density of states (8 atoms, 180 k-points, 1,440-point k-mesh for the density of states): 30 s on 16 vCPUs (AMD EPYC).", "Together these used 55 vCPU-minutes."]}}